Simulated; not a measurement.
{"formula": "RhPtIn", "space_group": "P6_3/mmc", "property": "orbital make-up of the electronic states", "method": {"name": "r²SCAN, with Löwdin's projections of the states", "program": "our DFT code", "known_error": "In our tests on 61 crystals, our DFT code and VASP agreed within 0.05 eV on a centre and 1 point on a share nine times in ten, but another choice of orbitals often changes a share by 10 to 60% of itself, and typically moves a centre by 0.1 eV, or by 0.3 for an early metal's d and 0.7 for a metal's p."}, "notes": ["Our DFT code projects the states on free atoms' orbitals, made orthogonal by Löwdin's method, and our own script averages over energy, so counts and shares are approximate.", "A shell's centre is the mean energy of the middle 80% of its filled states, over all its element's atoms, and its marks are the means around their 10% and 90% points. Its count includes its share of the bonds, so a formally empty shell has one too.", "Energies are from the Fermi level, and states are counted down to −12 eV, or −17 for In 5s and In 5p. A shell may have gaps between its marks, so its centre is a mean and needn't be a level. Weight in a distant band can pull a mark far out, and the centre too.", "Densities of states are of both spins, and are converged to about 5%, except beside narrow peaks and in dips. Those at the Fermi level are averaged over about 0.1 eV, so beside a steep edge they take in its tail.", "The rest of the states lies in shells that aren't named, such as most elements' outer s, or in no orbital, as between the atoms. Most metals' empty p shells aren't projected on, so their neighbours' counts and shares take in part of that weight.", "These states are calculated without spin–orbit coupling, which would split In 5p and Pt 5d."], "values": {"filled_shells": {"Rh 4d": {"electrons_per_atom": 8.5, "centre_eV": -2.14, "lower_mark_eV": -4.4, "upper_mark_eV": -0.7}, "Pt 5d": {"electrons_per_atom": 9.0, "centre_eV": -2.97, "lower_mark_eV": -5.1, "upper_mark_eV": -0.9}, "In 5s": {"electrons_per_atom": 1.1, "centre_eV": -6.57, "lower_mark_eV": -8.5, "upper_mark_eV": -2.4}, "In 5p": {"electrons_per_atom": 2.0, "centre_eV": -4.06, "lower_mark_eV": -7.0, "upper_mark_eV": -1.5}}, "states_at_the_fermi_level_per_eV_per_atom": 0.65, "mean_states_per_eV_per_atom_in_ranges_from_the_fermi_level": {"−1.5 to 0 eV": 1.29, "−0.3 to 0 eV": 0.64, "0 to 0.3 eV": 0.59, "0 to 1.5 eV": 0.41}, "shares_at_the_fermi_level_percent": {"Rh 4d": 46, "Pt 5d": 37, "In 5p": 9, "In 5s": 2, "the rest": 6}, "states_at_the_fermi_level_per_eV_per_atom_of_its_element": {"Rh 4d": 0.9, "Pt 5d": 0.72, "In 5s": 0.039, "In 5p": 0.17}}, "structure": {"cell": {"a": 4.546, "c": 5.448}, "sites": [["Rh", "2c", "1/3", "2/3", 0.25], ["Pt", "2a", 0, 0, 0], ["In", "2d", "1/3", "2/3", 0.75]], "relaxed_in": "r²SCAN", "starting_structure": "a calculated one from the Alexandria database"}, "ground_state": {"method": "r²SCAN", "program": "our DFT code", "energy_above_hull_meV_per_atom": 105, "magnetic_order": "none"}, "notes_on_the_results": {"notes": ["Within 1.5 eV of the Fermi level the density of states, per eV and atom and averaged over about 0.1 eV, is highest (2.74) at −1.45 eV. It stays above half of that from −1.83 to −0.93 eV, which reaches beyond those 1.5 eV. Within 1.5 eV of the Fermi level it is lowest (0.25) at +0.90 eV."]}, "run_times": {"this_property": ["Our DFT code, r²SCAN single point with density of states (6 atoms, 567 k-points, 3,468-point k-mesh for the density of states): 23 s on 4 vCPUs (AMD EPYC)."]}}